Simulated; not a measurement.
{"material": "amorphous Hf₀.₇Ta₀.₃O₁.₃₁N₀.₅₆ on monolayer MoS₂", "family": "amorphous insulators on monolayer channels", "design": {"channel": "MoS2", "host": "Hf", "guest": "Ta", "share": 0.3, "nitrogen": 0.3}, "what": "one periodic stack of amorphous Hf₀.₇Ta₀.₃O₁.₃₁N₀.₅₆ and monolayer MoS₂, with two interfaces", "formula": "Hf28Mo12Ta12H8N24O54S24", "method": "A stack is periodic, with one perfect trigonal prismatic sheet of 12 formula units between the two faces of a film of the insulator. The film was melted and quenched alone by the learned potential PET-MAD, with every mass set to 25 u, and four hydrogens on each face, which extra anions balance (two H₂O in an oxide). Restraints kept it within 21 Å, the anions apart, and each hydrogen on an anion near its face. That potential, with D3's dispersion, laid the sheet on the film and set the stack's height. Then r²SCAN+rVV10 relaxed its atoms for up to about eight steps at Γ, and r²SCAN at one other k-point lined up the sheet and the film's middle by the potentials at their atoms. The insulator's edges are medians over 6 cells of the glass alone, which PET-MAD quenched and r²SCAN relaxed. They are from PBE0 with 1/ε∞ of exact exchange, in one snapshot of PET-MAD's zero-point and 300 K vibrations. The sheet is cut from the 2H crystal, as r²SCAN+rVV10 relaxes that. Its edges are the free sheet's in HSE06, each moved as spin–orbit coupling moves r²SCAN's. The code is our DFT code, but for the crystal, the spin–orbit shifts and the glass's ε∞, which are VASP's.", "check_against_measurements": {"summary": "This method failed its check, against 20 barriers for holes by photoemission on MoS₂ and WS₂ of one or more layers. A change of insulator was 1.31 eV off (root mean square), where 0.5 was allowed and predicting no change gives 1.28. The values were 1.0 eV off, and the worst, one each of TiO₂ and ZnO, 2.5 eV. Three changes of channel on silica were 0.95 eV off, against 0.57. Six conduction edges by internal photoemission were from 0.4 eV too low to 1.4 eV too high. These figures are from before hydrogen was tethered to the anions in the melt. The channel's gap, which the barrier for electrons subtracts, is unchecked, as are the density, the permittivity and the bonds.", "properties": {}}, "caveats": ["The barriers rest on the dipoles of the film's faces, which the potential and the assumed amount of hydrogen set, and the standard errors leave that out. The potential feels no long-range field, and nothing keeps a film unpolarised. So a stack's barriers are for the film's middle, between faces whose own can differ by 2 eV. An insulator that is grown on a sheet may meet it quite differently, and its screening of the sheet's gap isn't included.", "A stack has a gap if r²SCAN gives it over 0.3 eV at its one k-point. The others are averaged in, and the mean is unsound if they are the majority.", "By our own rule, a cell is partly crystallised if its cations' strongest Bragg peak is over half a perfect crystal's. Glassy ones have 0.15 to 0.4 of it, and some lie between.", "The hybrid's gaps of these glasses can miss those of real films by about 2 eV either way. Silica's is 9.9 eV against a measured 8.9 (Afanas'ev and Stesmans, 2000).", "The quick quench leaves defects in some films, such as molecules of water, or silicon with under four anions."], "against_photoemission": "This very pair wasn't compared. In the check's HfO₂ on multilayer MoS₂, the barrier for holes is 0.19 eV above the median of 2 series of measurements (whose values span 0.2 eV). Nitrogen moves the valence edge, and this design may miss by another amount.", "this_stack": {"electron_barrier_ev": 1.667, "hole_barrier_ev": 0.226, "r2scan_gap_at_one_k_point_ev": 1.645}, "mean_of_all_stacks": {"electron_barrier_ev": 1.289, "hole_barrier_ev": 0.604, "percent_with_a_gap": 100.0}, "partly_crystallised": false, "strongest_bragg_peak_of_the_cations": 0.285, "closest_pair_across_without_hydrogen": {"atoms": "S–O", "angstrom": 2.75}, "hydrogens_on_no_anion": 0, "oxygens_with_two_or_more_hydrogens": 0, "quench_ps": 13.8, "structure_from_learned_potential": {"lattice_angstrom": [[11.0, 0.0, 0.0], [-5.5, 9.526, 0.0], [0.0, 0.0, 25.262]], "sites_fractional": [["Mo", 0.1532, 0.6229, 0.0602], ["S", 0.8216, 0.2902, 0.9992], ["S", 0.8172, 0.2895, 0.1218], ["Mo", 0.3177, 0.9531, 0.0583], ["S", 0.987, 0.6237, 0.9989], ["S", 0.9864, 0.6243, 0.1216], ["Mo", 0.1537, 0.1246, 0.0605], ["S", 0.8202, 0.791, 0.9981], ["S", 0.8197, 0.7902, 0.1214], ["Mo", 0.3196, 0.4574, 0.0607], ["S", 0.9874, 0.1253, 0.9991], ["S", 0.9869, 0.1241, 0.1219], ["Mo", 0.4859, 0.7896, 0.0597], ["S", 0.1528, 0.456, 0.9992], ["S", 0.1535, 0.4578, 0.1223], ["Mo", 0.487, 0.2911, 0.0598], ["S", 0.1514, 0.9576, 0.9983], ["S", 0.1538, 0.9564, 0.121], ["Mo", 0.6535, 0.625, 0.0594], ["S", 0.3198, 0.2915, 0.999], ["S", 0.3216, 0.2917, 0.1224], ["Mo", 0.8203, 0.9568, 0.0601], ["S", 0.4851, 0.6228, 0.9985], ["S", 0.4873, 0.6249, 0.1216], ["Mo", 0.6538, 0.1219, 0.0592], ["S", 0.3191, 0.7873, 0.9977], ["S", 0.3196, 0.7903, 0.121], ["Mo", 0.8196, 0.4575, 0.0601], ["S", 0.4869, 0.1237, 0.9977], ["S", 0.484, 0.1172, 0.1185], ["Mo", 0.9857, 0.7902, 0.0599], ["S", 0.6536, 0.4578, 0.998], ["S", 0.6538, 0.4605, 0.1207], ["Mo", 0.9871, 0.2908, 0.061], ["S", 0.6536, 0.9558, 0.998], ["S", 0.6528, 0.9568, 0.1215], ["O", 0.4022, 0.806, 0.6822], ["O", 0.3235, 0.2509, 0.6582], ["O", 0.9152, 0.0426, 0.8023], ["O", 0.8386, 0.6344, 0.6766], ["O", 0.3517, 0.4363, 0.2893], ["Hf", 0.3083, 0.9976, 0.5187], ["Ta", 0.3236, 0.4455, 0.3624], ["Hf", 0.7431, 0.2759, 0.5248], ["O", 0.5143, 0.6353, 0.3673], ["Ta", 0.2359, 0.3246, 0.7142], ["N", 0.1302, 0.411, 0.3602], ["Hf", 0.7808, 0.4018, 0.8203], ["N", 0.8877, 0.8046, 0.3128], ["O", 0.1286, 0.1627, 0.5824], ["O", 0.2143, 0.6554, 0.7571], ["Hf", 0.096, 0.0257, 0.7966], ["N", 0.5259, 0.2243, 0.3055], ["O", 0.0764, 0.9898, 0.8712], ["Hf", 0.6173, 0.1443, 0.7331], ["N", 0.8587, 0.3721, 0.3556], ["O", 0.038, 0.5617, 0.668], ["O", 0.6815, 0.3683, 0.5781], ["N", 0.6434, 0.498, 0.2852], ["Hf", 0.6272, 0.8754, 0.5385], ["O", 0.4221, 0.9908, 0.7551], ["N", 0.1941, 0.8665, 0.6664], ["O", 0.4397, 0.576, 0.558], ["N", 0.1493, 0.9345, 0.3717], ["Ta", 0.5885, 0.8337, 0.6874], ["O", 0.9506, 0.0881, 0.3543], ["O", 0.6298, 0.7975, 0.2846], ["O", 0.5329, 0.265, 0.2043], ["N", 0.7052, 0.0099, 0.7185], ["O", 0.2744, 0.1992, 0.7927], ["Ta", 0.0073, 0.6313, 0.5031], ["Hf", 0.5125, 0.2601, 0.6286], ["O", 0.5148, 0.9615, 0.2585], ["O", 0.1636, 0.5962, 0.4723], ["O", 0.4379, 0.8866, 0.5617], ["Hf", 0.0416, 0.4172, 0.6137], ["Ta", 0.2499, 0.8328, 0.7371], ["Hf", 0.6521, 0.5432, 0.7069], ["N", 0.0767, 0.108, 0.7104], ["Hf", 0.9979, 0.7025, 0.6273], ["N", 0.6592, 0.4979, 0.7976], ["N", 0.5818, 0.3141, 0.7104], ["O", 0.6226, 0.8269, 0.6172], ["O", 0.2632, 0.1234, 0.4811], ["O", 0.8104, 0.2399, 0.2597], ["Ta", 0.6906, 0.6674, 0.3198], ["N", 0.7239, 0.5859, 0.3863], ["O", 0.5256, 0.156, 0.5019], ["O", 0.5865, 0.2188, 0.8097], ["O", 0.5577, 0.4883, 0.6338], ["O", 0.8229, 0.4243, 0.8945], ["O", 0.3185, 0.7164, 0.353], ["O", 0.5623, 0.2524, 0.4123], ["Ta", 0.3955, 0.9416, 0.6269], ["O", 0.8742, 0.9793, 0.2371], ["Hf", 0.0346, 0.4752, 0.7378], ["Hf", 0.9418, 0.7715, 0.3896], ["N", 0.87, 0.4511, 0.48], ["N", 0.2171, 0.4262, 0.6574], ["O", 0.9435, 0.7539, 0.4697], ["O", 0.6511, 0.9911, 0.3817], ["Ta", 0.3179, 0.5621, 0.4992], ["Hf", 0.4289, 0.2996, 0.4605], ["N", 0.7008, 0.7367, 0.5161], ["N", 0.4135, 0.9842, 0.3577], ["Hf", 0.3051, 0.3754, 0.5932], ["N", 0.2419, 0.1258, 0.2803], ["Ta", 0.2477, 0.8224, 0.3906], ["Ta", 0.979, 0.3528, 0.3003], ["Hf", 0.5366, 0.0534, 0.4309], ["O", 0.8583, 0.6436, 0.5603], ["Hf", 0.15, 0.0442, 0.642], ["Hf", 0.6809, 0.3904, 0.3532], ["N", 0.3414, 0.8939, 0.456], ["N", 0.3759, 0.474, 0.449], ["O", 0.0632, 0.2435, 0.2662], ["O", 0.1251, 0.8699, 0.7743], ["Hf", 0.0015, 0.4342, 0.4169], ["Ta", 0.6143, 0.6519, 0.4437], ["O", 0.1072, 0.3415, 0.7627], ["N", 0.5576, 0.1005, 0.6515], ["O", 0.6245, 0.7074, 0.7223], ["O", 0.0584, 0.5195, 0.2613], ["Hf", 0.9124, 0.1507, 0.7326], ["O", 0.9514, 0.2479, 0.4531], ["Ta", 0.3214, 0.1081, 0.3439], ["O", 0.944, 0.5456, 0.7841], ["O", 0.9393, 0.2984, 0.6797], ["Hf", 0.9963, 0.1873, 0.529], ["O", 0.6135, 0.4905, 0.4784], ["Hf", 0.9165, 0.8623, 0.5336], ["O", 0.8257, 0.2697, 0.7705], ["Hf", 0.5055, 0.8663, 0.3257], ["O", 0.4954, 0.7425, 0.4741], ["O", 0.6878, 0.0483, 0.4838], ["N", 0.8852, 0.2618, 0.5684], ["O", 0.9744, 0.8813, 0.6138], ["O", 0.0542, 0.5871, 0.572], ["N", 0.3442, 0.2825, 0.3795], ["O", 0.836, 0.991, 0.5572], ["Hf", 0.0154, 0.0219, 0.2941], ["Hf", 0.6068, 0.1618, 0.2448], ["Hf", 0.844, 0.042, 0.4196], ["O", 0.4421, 0.3382, 0.55], ["O", 0.4227, 0.4373, 0.7389], ["O", 0.043, 0.6556, 0.3982], ["Hf", 0.6364, 0.5396, 0.5576], ["O", 0.9689, 0.0225, 0.4755], ["Hf", 0.4527, 0.3287, 0.2588], ["N", 0.3363, 0.0693, 0.5975], ["N", 0.1713, 0.4036, 0.543], ["O", 0.1183, 0.8368, 0.5414], ["Hf", 0.4794, 0.3068, 0.7805], ["O", 0.7684, 0.8282, 0.413], ["H", 0.1656, 0.3009, 0.2668], ["H", 0.8864, 0.059, 0.2169], ["H", 0.7043, 0.8658, 0.2605], ["H", 0.0242, 0.5389, 0.2291], ["H", 0.6669, 0.5797, 0.8191], ["H", 0.8918, 0.4905, 0.9186], ["H", 0.8755, 0.0328, 0.8369], ["H", 0.0959, 0.9756, 0.9069]]}, "structure_after_r2scan": {"lattice_angstrom": [[11.0, 0.0, 0.0], [-5.5, 9.526, 0.0], [0.0, 0.0, 25.262]], "sites_fractional": [["Mo", 0.1938, 0.5953, 0.059], ["S", 0.8603, 0.2616, 0.997], ["S", 0.8603, 0.2615, 0.1206], ["Mo", 0.3602, 0.9278, 0.059], ["S", 0.0267, 0.5953, 0.9975], ["S", 0.0262, 0.5948, 0.1207], ["Mo", 0.1928, 0.0952, 0.0582], ["S", 0.8603, 0.7619, 0.997], ["S", 0.8602, 0.7624, 0.121], ["Mo", 0.3596, 0.429, 0.0581], ["S", 0.0262, 0.0954, 0.9967], ["S", 0.0273, 0.0955, 0.1205], ["Mo", 0.5267, 0.7619, 0.0588], ["S", 0.1929, 0.4289, 0.9967], ["S", 0.1937, 0.4285, 0.1207], ["Mo", 0.5266, 0.2621, 0.0593], ["S", 0.1934, 0.9279, 0.997], ["S", 0.1936, 0.9294, 0.1206], ["Mo", 0.6938, 0.5955, 0.059], ["S", 0.3605, 0.262, 0.9966], ["S", 0.3574, 0.2624, 0.1194], ["Mo", 0.8603, 0.9286, 0.0589], ["S", 0.5275, 0.5958, 0.9969], ["S", 0.5261, 0.5946, 0.1207], ["Mo", 0.6942, 0.0946, 0.0585], ["S", 0.3601, 0.7618, 0.997], ["S", 0.3602, 0.7614, 0.121], ["Mo", 0.8593, 0.428, 0.0587], ["S", 0.5269, 0.0953, 0.9973], ["S", 0.5285, 0.0942, 0.1204], ["Mo", 0.0265, 0.7622, 0.059], ["S", 0.6921, 0.4283, 0.9974], ["S", 0.6941, 0.4292, 0.1206], ["Mo", 0.027, 0.2619, 0.0588], ["S", 0.6937, 0.928, 0.9968], ["S", 0.6935, 0.9282, 0.1206], ["O", 0.3898, 0.8163, 0.6825], ["O", 0.3109, 0.2624, 0.6581], ["O", 0.9093, 0.0622, 0.8028], ["O", 0.8264, 0.6468, 0.678], ["O", 0.341, 0.4435, 0.2894], ["Hf", 0.2938, 0.0118, 0.5192], ["Ta", 0.3131, 0.4556, 0.3622], ["Hf", 0.7303, 0.2846, 0.525], ["O", 0.5025, 0.6511, 0.3666], ["Ta", 0.2257, 0.3383, 0.7133], ["N", 0.1184, 0.4167, 0.3596], ["Hf", 0.7717, 0.4079, 0.8208], ["N", 0.8728, 0.8086, 0.313], ["O", 0.1173, 0.1723, 0.5822], ["O", 0.1992, 0.6632, 0.7568], ["Hf", 0.0856, 0.0367, 0.7953], ["N", 0.5156, 0.2283, 0.3073], ["O", 0.0387, 0.981, 0.8701], ["Hf", 0.6056, 0.1551, 0.7328], ["N", 0.8493, 0.3775, 0.3556], ["O", 0.0192, 0.5683, 0.6677], ["O", 0.6716, 0.3785, 0.5786], ["N", 0.6342, 0.5026, 0.2851], ["Hf", 0.6173, 0.8877, 0.5397], ["O", 0.4114, 0.0002, 0.7549], ["N", 0.1813, 0.8757, 0.6664], ["O", 0.4283, 0.5853, 0.5573], ["N", 0.1361, 0.9414, 0.374], ["Ta", 0.5759, 0.8421, 0.6883], ["O", 0.938, 0.0914, 0.3541], ["O", 0.6189, 0.8058, 0.2849], ["O", 0.5098, 0.2577, 0.2052], ["N", 0.6932, 0.0188, 0.7195], ["O", 0.2657, 0.2043, 0.8004], ["Ta", 0.9954, 0.6416, 0.5023], ["Hf", 0.5015, 0.2724, 0.6289], ["O", 0.501, 0.9634, 0.2618], ["O", 0.154, 0.6087, 0.4709], ["O", 0.4274, 0.897, 0.5623], ["Hf", 0.0302, 0.4294, 0.613], ["Ta", 0.2399, 0.8421, 0.7363], ["Hf", 0.6404, 0.5521, 0.7083], ["N", 0.0694, 0.1202, 0.7118], ["Hf", 0.985, 0.7127, 0.628], ["N", 0.6466, 0.5047, 0.8015], ["N", 0.5668, 0.3236, 0.7112], ["O", 0.6132, 0.8379, 0.6182], ["O", 0.2524, 0.14, 0.481], ["O", 0.7978, 0.2453, 0.2581], ["Ta", 0.6761, 0.6718, 0.3195], ["N", 0.7055, 0.5916, 0.3868], ["O", 0.5103, 0.1672, 0.5025], ["O", 0.5779, 0.2281, 0.8095], ["O", 0.5486, 0.4999, 0.635], ["O", 0.8305, 0.4157, 0.8937], ["O", 0.3013, 0.7188, 0.3561], ["O", 0.5535, 0.2607, 0.4129], ["Ta", 0.3865, 0.9548, 0.6269], ["O", 0.8632, 0.9852, 0.2361], ["Hf", 0.0201, 0.4835, 0.7374], ["Hf", 0.9281, 0.7809, 0.3903], ["N", 0.8592, 0.4604, 0.48], ["N", 0.2087, 0.4411, 0.6564], ["O", 0.924, 0.7583, 0.4702], ["O", 0.6368, 0.9951, 0.3833], ["Ta", 0.3087, 0.5732, 0.4982], ["Hf", 0.4216, 0.3116, 0.4605], ["N", 0.689, 0.7477, 0.517], ["N", 0.399, 0.9873, 0.3597], ["Hf", 0.2932, 0.386, 0.5923], ["N", 0.2302, 0.1318, 0.2826], ["Ta", 0.2343, 0.8281, 0.3936], ["Ta", 0.9655, 0.3571, 0.2995], ["Hf", 0.5232, 0.0607, 0.4323], ["O", 0.8465, 0.654, 0.5616], ["Hf", 0.1387, 0.0544, 0.6423], ["Hf", 0.6708, 0.3975, 0.3537], ["N", 0.3294, 0.9058, 0.4583], ["N", 0.3678, 0.4851, 0.4481], ["O", 0.051, 0.2474, 0.2667], ["O", 0.1187, 0.8832, 0.7746], ["Hf", 0.9917, 0.4421, 0.4168], ["Ta", 0.605, 0.6632, 0.4448], ["O", 0.0959, 0.3526, 0.762], ["N", 0.5502, 0.1135, 0.6507], ["O", 0.6096, 0.7149, 0.7235], ["O", 0.0482, 0.5259, 0.2614], ["Hf", 0.9009, 0.16, 0.732], ["O", 0.9383, 0.2552, 0.4521], ["Ta", 0.3082, 0.1133, 0.3462], ["O", 0.9277, 0.5544, 0.783], ["O", 0.9308, 0.3071, 0.6784], ["Hf", 0.9858, 0.1979, 0.5282], ["O", 0.6032, 0.5016, 0.4801], ["Hf", 0.9049, 0.8728, 0.5343], ["O", 0.816, 0.2821, 0.7687], ["Hf", 0.4908, 0.8642, 0.3289], ["O", 0.4859, 0.7544, 0.4739], ["O", 0.6755, 0.0611, 0.4855], ["N", 0.8756, 0.2732, 0.5677], ["O", 0.9628, 0.8922, 0.6147], ["O", 0.0469, 0.6031, 0.5716], ["N", 0.3394, 0.2945, 0.3789], ["O", 0.8247, 0.002, 0.5579], ["Hf", 0.0037, 0.0254, 0.2942], ["Hf", 0.5909, 0.1614, 0.2466], ["Hf", 0.8319, 0.0504, 0.4192], ["O", 0.4325, 0.3482, 0.5519], ["O", 0.4091, 0.4435, 0.7409], ["O", 0.0261, 0.6628, 0.3998], ["Hf", 0.6262, 0.5513, 0.559], ["O", 0.955, 0.0299, 0.4757], ["Hf", 0.442, 0.3321, 0.2611], ["N", 0.3242, 0.0794, 0.5985], ["N", 0.16, 0.414, 0.5414], ["O", 0.1031, 0.8515, 0.54], ["Hf", 0.4685, 0.3167, 0.7835], ["O", 0.7593, 0.8366, 0.4131], ["H", 0.1534, 0.3064, 0.268], ["H", 0.8731, 0.0682, 0.2192], ["H", 0.6939, 0.8736, 0.2608], ["H", 0.0091, 0.5487, 0.2313], ["H", 0.6607, 0.5922, 0.8206], ["H", 0.9154, 0.4794, 0.9121], ["H", 0.866, 0.0432, 0.8372], ["H", 0.078, 0.9401, 0.8931]]}, "definitions": "The barrier for holes is the channel's valence edge less the insulator's, and that for electrons is the insulator's conduction edge less the channel's. By our own rule, the glass's valence edge passes over one filled level for every 20 anions, which in oxides usually puts it 0.2 to 0.7 eV under the highest, and with nitrogen can put it further. Its conduction edge passes over up to as many empty levels that are spread over fewer than ten atoms.", "run_times": ["r²SCAN and HSE06 on the channel in our DFT code, 2 runs (3 to 12 atoms): 8 to 30 s each on 16 vCPUs (AMD EPYC, Intel Xeon).", "melt, quench and vibrations of the glass with PET-MAD, 6 runs (106 atoms): 1,118 to 2,559 s each on 4 vCPUs (AMD EPYC, Intel Xeon).", "r²SCAN relaxation of the glass in our DFT code, 6 runs (106 atoms): 169 to 480 s each on 16 vCPUs (AMD EPYC).", "levels of the glass in our DFT code, once with HSE06 and twice with dielectric-dependent PBE0, 6 runs (106 atoms): 411 to 628 s each on 16 vCPUs (AMD EPYC).", "melt and quench of the film with PET-MAD, 16 runs (126 atoms): 1,849 to 2,715 s each on 4 vCPUs (AMD EPYC).", "relaxation of the sheet on the film with PET-MAD and D3, 16 runs (162 atoms): 341 to 681 s each on 4 vCPUs (AMD EPYC, Intel Xeon).", "r²SCAN+rVV10 relaxation of the stack in our DFT code, 16 runs (162 atoms): 91 to 191 s each on 16 vCPUs (AMD EPYC)."]}